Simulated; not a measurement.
{"formula": "CdSnP2", "space_group": "I-42d", "property": "the band gap in LAK, TASK, mTASK or HLE17, semilocal stand-ins for a hybrid", "method": {"name": "a meta-GGA made for gaps, starting from the crystal as relaxed in r²SCAN+rVV10", "program": "VASP 6.6.1", "settings": {"functional": "HLE17"}, "run_in": "HLE17", "in_general": "Each meta-GGA is self-consistent on the ground state's structure and magnetic order, without spin–orbit coupling. In our tests against measured gaps, mean errors for s–p semiconductors and wide-gap insulators were: TASK +0.1 and −0.5 eV, mTASK +0.4 and +0.5, LAK −0.2 and −2.4, HLE17 −0.3 and −1.7, and r²SCAN −0.6 and −2.5. All were low for oxides with empty d shells, and TASK averaged −0.7 in oxides and fluorides. VASP gives the levels, and our own scripts find the band edges. Any check in GPAW calls Libxc through a wrapper of our own for LAK and HLE17, and makes some of its PAW files afresh.", "caveats": ["HLE17's authors scaled its exchange and correlation empirically, partly to match semiconductors' measured band gaps, and this crystal may have been among those used."]}, "values": {"band_gap_in_HLE17_in_eV": 0.75, "excess_of_the_least_direct_gap_over_the_band_gap_in_HLE17_in_eV": 0}, "structure": {"cell": {"a": 5.911, "c": 11.551}, "sites": [["Cd", "4a", 0, 0, 0], ["Sn", "4b", 0, 0, 0.5], ["P", "8d", 0.2571, 0.25, 0.125]], "relaxed_in": "r²SCAN+rVV10", "starting_structure": "a calculated one from the Materials Project"}, "notes_on_the_results": {"notes": ["Band gap in HLE17, by VASP, on the structure that r²SCAN+rVV10 gave: 0.75 eV, direct, at Γ.", "Band gap in r²SCAN+rVV10 itself, by our DFT code in the ground state: 0.81 eV, direct, at Γ."]}, "run_times": {"this_calculation": ["VASP, HLE17 ground state and band-edge search (8 atoms, 5×5×5 k-mesh): 2.9 min on 16 vCPUs (AMD EPYC)."]}}